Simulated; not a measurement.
{"series": "HfO2 with n In on cation sites and n Nb on cation sites, in a cell of 32 formula units, stress-free", "what_changes": "the number n", "about": "These values are gathered from the members' own records, and the series may have further members that aren't given here. A pair of members is compared in the methods that have both. The methods disagree on it if two put it in opposite orders, each by more than any stated margin, and it's otherwise too close to tell if one is within that margin. Signs are counted likewise. A percentage is null where the mean size is within the margin. Agreement between methods doesn't show that they're right.", "quantities": [{"quantity": "the monoclinic (P2₁/c) phase's energy over the polar phase's, in meV per formula unit", "methods_and_checks": ["DFT, from structures that the learned potential PET-MAD proposed. Each semilocal functional has its own relaxations, and any other method is a single point on those of r²SCAN+rVV10. The nearest checks against measurements follow, for r²SCAN+rVV10. The tetragonal phase's energy over the monoclinic's at 0 K, against the heats of that change in hot HfO2 and ZrO2: 28% too high on 2 values (mark 30%); the change is 98% off. This missed our marks. Whether the dopants with which one lab found a high remanent polarisation (Y, La, Sr, Ba, Nd, Sm and Er) favour polar over monoclinic HfO2, at 6.25%, more than those with a low one (Al, Ga, In, Mg, Co and Ni): 42 of 42 pairs go the right way. This met our marks. The order within either group wasn't tested. Which way HfO2's phases move with more Y, Sr, Ba, Mg or Ce, against experiment: 5 of 6 go the right way. This met our marks. The wrong one is Mg's."], "members": [{"member": "n = 0 (Hf32O64)", "r²SCAN+rVV10": -44.2, "r²SCAN": -61.7, "PBEsol": -60.8, "LDA": -49.6, "HSE06": -69.3, "RPA@r²SCAN": -45.1}, {"member": "n = 1 (Hf30InNbO64)", "r²SCAN+rVV10": -41.2, "r²SCAN": -58.3, "PBEsol": -57.4, "LDA": -46.4, "HSE06": -66.0}, {"member": "n = 2 (Hf28In2Nb2O64)", "r²SCAN+rVV10": -36.4, "r²SCAN": -53.3, "PBEsol": -52.3, "LDA": -41.3, "HSE06": -61.4}, {"member": "n = 4 (Hf24In4Nb4O64)", "r²SCAN+rVV10": -29.9, "r²SCAN": -46.2, "PBEsol": -46.1, "LDA": -35.3, "HSE06": -54.4}], "agreement": {"margin": 2.0, "all methods": {"on_each_member's_sign": {"agree": 4, "disagree": 0}, "on_each_pair's_order": {"agree": 6, "disagree": 0}}, "r²SCAN against r²SCAN+rVV10": {"on_each_member's_sign": {"agree": 4, "disagree": 0}, "on_each_pair's_order": {"agree": 6, "disagree": 0}, "mean_difference": -16.9, "mean_absolute_difference_as_percent_of_the_mean_size": 44.7, "mean_absolute_difference_in_changes_between_members_as_percent_of_their_mean_size": 8.0}, "PBEsol against r²SCAN+rVV10": {"on_each_member's_sign": {"agree": 4, "disagree": 0}, "on_each_pair's_order": {"agree": 6, "disagree": 0}, "mean_difference": -16.2, "mean_absolute_difference_as_percent_of_the_mean_size": 42.8, "mean_absolute_difference_in_changes_between_members_as_percent_of_their_mean_size": 4.4}, "LDA against r²SCAN+rVV10": {"on_each_member's_sign": {"agree": 4, "disagree": 0}, "on_each_pair's_order": {"agree": 6, "disagree": 0}, "mean_difference": -5.22, "mean_absolute_difference_as_percent_of_the_mean_size": 13.8, "mean_absolute_difference_in_changes_between_members_as_percent_of_their_mean_size": 3.6}, "HSE06 against r²SCAN+rVV10": {"on_each_member's_sign": {"agree": 4, "disagree": 0}, "on_each_pair's_order": {"agree": 6, "disagree": 0}, "mean_difference": -24.8, "mean_absolute_difference_as_percent_of_the_mean_size": 65.5, "mean_absolute_difference_in_changes_between_members_as_percent_of_their_mean_size": 4.2}}}, {"quantity": "the tetragonal (P4₂/nmc) phase's energy over the polar phase's, in meV per formula unit", "methods_and_checks": ["DFT, from structures that the learned potential PET-MAD proposed. Each semilocal functional has its own relaxations, and any other method is a single point on those of r²SCAN+rVV10. The nearest checks against measurements follow, for r²SCAN+rVV10. The tetragonal phase's energy over the monoclinic's at 0 K, against the heats of that change in hot HfO2 and ZrO2: 28% too high on 2 values (mark 30%); the change is 98% off. This missed our marks. Whether the dopants with which one lab found a high remanent polarisation (Y, La, Sr, Ba, Nd, Sm and Er) favour polar over monoclinic HfO2, at 6.25%, more than those with a low one (Al, Ga, In, Mg, Co and Ni): 42 of 42 pairs go the right way. This met our marks. The order within either group wasn't tested. Which way HfO2's phases move with more Y, Sr, Ba, Mg or Ce, against experiment: 5 of 6 go the right way. This met our marks. The wrong one is Mg's."], "members": [{"member": "n = 0 (Hf32O64)", "r²SCAN+rVV10": 81.3, "r²SCAN": 82.7, "PBEsol": 75.3, "LDA": 68.3, "HSE06": 77.2, "RPA@r²SCAN": 74.4}, {"member": "n = 1 (Hf30InNbO64)", "r²SCAN+rVV10": 74.4, "r²SCAN": 73.4, "PBEsol": 69.0, "LDA": 64.6, "HSE06": 68.6}, {"member": "n = 2 (Hf28In2Nb2O64)", "note": "Its own record lists a doubt. The cell that is listed as tetragonal is so only on average. It has distorted with the cell's own period, and only 54% of the Hf and Zr that could have eight bonds keep them. An undistorted tetragonal phase would lie higher.", "r²SCAN+rVV10": 66.1, "r²SCAN": 62.6, "PBEsol": 59.5, "LDA": 61.1, "HSE06": 55.5}, {"member": "n = 4 (Hf24In4Nb4O64)", "note": "Its own record lists a doubt. The cell that is listed as tetragonal is so only on average. It has distorted with the cell's own period, and only 54% of the Hf and Zr that could have eight bonds keep them. An undistorted tetragonal phase would lie higher.", "r²SCAN+rVV10": 51.5, "r²SCAN": 45.9, "PBEsol": 46.1, "LDA": 49.9, "HSE06": 38.9}], "agreement": {"margin": 2.0, "all methods": {"on_each_member's_sign": {"agree": 4, "disagree": 0}, "on_each_pair's_order": {"agree": 6, "disagree": 0}}, "r²SCAN against r²SCAN+rVV10": {"on_each_member's_sign": {"agree": 4, "disagree": 0}, "on_each_pair's_order": {"agree": 6, "disagree": 0}, "mean_difference": -2.17, "mean_absolute_difference_as_percent_of_the_mean_size": 4.2, "mean_absolute_difference_in_changes_between_members_as_percent_of_their_mean_size": 24.1}, "PBEsol against r²SCAN+rVV10": {"on_each_member's_sign": {"agree": 4, "disagree": 0}, "on_each_pair's_order": {"agree": 6, "disagree": 0}, "mean_difference": -5.85, "mean_absolute_difference_as_percent_of_the_mean_size": 8.6, "mean_absolute_difference_in_changes_between_members_as_percent_of_their_mean_size": 4.3}, "LDA against r²SCAN+rVV10": {"on_each_member's_sign": {"agree": 4, "disagree": 0}, "on_each_pair's_order": {"agree": 6, "disagree": 0}, "mean_difference": -7.35, "mean_absolute_difference_as_percent_of_the_mean_size": 10.8, "mean_absolute_difference_in_changes_between_members_as_percent_of_their_mean_size": 39.9}, "HSE06 against r²SCAN+rVV10": {"on_each_member's_sign": {"agree": 4, "disagree": 0}, "on_each_pair's_order": {"agree": 6, "disagree": 0}, "mean_difference": -8.28, "mean_absolute_difference_as_percent_of_the_mean_size": 12.1, "mean_absolute_difference_in_changes_between_members_as_percent_of_their_mean_size": 31.0}}}, {"quantity": "the polar phase's gap, in eV", "methods_and_checks": ["DFT, from structures that the learned potential PET-MAD proposed. Each semilocal functional has its own relaxations, and any other method is a single point on those of r²SCAN+rVV10. The gap counts a defect's level. The nearest checks against measurements follow. The HSE06 gap, against a film of Hf0.5Zr0.5O2: 6% too high on 1 value (mark 10%). This met our marks."], "members": [{"member": "n = 0 (Hf32O64)", "r²SCAN+rVV10": 4.98, "r²SCAN": 4.98, "PBEsol": 4.38, "LDA": 4.37, "HSE06": 6.14, "G₀W₀@r²SCAN": 6.47}, {"member": "n = 1 (Hf30InNbO64)", "r²SCAN+rVV10": 3.53, "r²SCAN": 3.54, "PBEsol": 3.12, "LDA": 3.14, "HSE06": 4.64}, {"member": "n = 2 (Hf28In2Nb2O64)", "r²SCAN+rVV10": 3.55, "r²SCAN": 3.55, "PBEsol": 3.13, "LDA": 3.15, "HSE06": 4.67}, {"member": "n = 4 (Hf24In4Nb4O64)", "r²SCAN+rVV10": 3.47, "r²SCAN": 3.49, "PBEsol": 3.05, "LDA": 3.07, "HSE06": 4.58}], "agreement": {"margin": 0.03, "all methods": {"on_each_member's_sign": {"agree": 4, "disagree": 0}, "on_each_pair's_order": {"agree": 5, "disagree": 0, "too_close_to_tell": 1}}, "r²SCAN against r²SCAN+rVV10": {"on_each_member's_sign": {"agree": 4, "disagree": 0}, "on_each_pair's_order": {"agree": 5, "disagree": 0, "too_close_to_tell": 1}, "mean_difference": 0.0075, "mean_absolute_difference_as_percent_of_the_mean_size": 0.2, "mean_absolute_difference_in_changes_between_members_as_percent_of_their_mean_size": 1.5}, "PBEsol against r²SCAN+rVV10": {"on_each_member's_sign": {"agree": 4, "disagree": 0}, "on_each_pair's_order": {"agree": 5, "disagree": 0, "too_close_to_tell": 1}, "mean_difference": -0.463, "mean_absolute_difference_as_percent_of_the_mean_size": 11.9, "mean_absolute_difference_in_changes_between_members_as_percent_of_their_mean_size": 12.5}, "LDA against r²SCAN+rVV10": {"on_each_member's_sign": {"agree": 4, "disagree": 0}, "on_each_pair's_order": {"agree": 5, "disagree": 0, "too_close_to_tell": 1}, "mean_difference": -0.45, "mean_absolute_difference_as_percent_of_the_mean_size": 11.6, "mean_absolute_difference_in_changes_between_members_as_percent_of_their_mean_size": 14.5}, "HSE06 against r²SCAN+rVV10": {"on_each_member's_sign": {"agree": 4, "disagree": 0}, "on_each_pair's_order": {"agree": 5, "disagree": 0, "too_close_to_tell": 1}, "mean_difference": 1.12, "mean_absolute_difference_as_percent_of_the_mean_size": 29.0, "mean_absolute_difference_in_changes_between_members_as_percent_of_their_mean_size": 3.5}}}, {"quantity": "the barrier to uniform reversal by the tetragonal structure, in meV per formula unit", "methods_and_checks": ["DFT, from structures that the learned potential PET-MAD proposed. Each semilocal functional has its own relaxations, and any other method is a single point on those of r²SCAN+rVV10. A barrier is its top over the starting state, so it leaves out the larger climb from any lower structure on the way. Barriers have no measured values. The nearest checks against measurements follow, for r²SCAN+rVV10. The steepest slope of a uniform reversal's energy against its polarisation, on the route where it's least, against the coercive fields along c of (111) HfO2 films with Ce, Y or Zr: 7.7 times as large on 5 values (mark 50%). This missed our marks. Films switch by nuclei and moving walls."], "members": [{"member": "n = 0 (Hf32O64)", "r²SCAN+rVV10": 85.6, "r²SCAN": 84.6, "PBEsol": 79.8, "LDA": 78.9, "HSE06": 80.2, "RPA@r²SCAN": 83.9}, {"member": "n = 1 (Hf30InNbO64)", "r²SCAN+rVV10": 79.0, "r²SCAN": 78.1, "PBEsol": 73.6, "LDA": 74.1, "HSE06": 71.7}, {"member": "n = 2 (Hf28In2Nb2O64)", "r²SCAN+rVV10": 76.2, "r²SCAN": 72.4, "PBEsol": 71.6, "LDA": 74.7, "HSE06": 66.5}, {"member": "n = 4 (Hf24In4Nb4O64)", "r²SCAN+rVV10": 66.2, "r²SCAN": 62.0, "PBEsol": 61.3, "LDA": 65.2, "HSE06": 57.9}], "agreement": {"margin": 2.0, "all methods": {"on_each_member's_sign": {"agree": 4, "disagree": 0}, "on_each_pair's_order": {"agree": 5, "disagree": 0, "too_close_to_tell": 1}}, "r²SCAN against r²SCAN+rVV10": {"on_each_member's_sign": {"agree": 4, "disagree": 0}, "on_each_pair's_order": {"agree": 6, "disagree": 0}, "mean_difference": -2.48, "mean_absolute_difference_as_percent_of_the_mean_size": 3.2, "mean_absolute_difference_in_changes_between_members_as_percent_of_their_mean_size": 20.8}, "PBEsol against r²SCAN+rVV10": {"on_each_member's_sign": {"agree": 4, "disagree": 0}, "on_each_pair's_order": {"agree": 5, "disagree": 0, "too_close_to_tell": 1}, "mean_difference": -5.18, "mean_absolute_difference_as_percent_of_the_mean_size": 6.7, "mean_absolute_difference_in_changes_between_members_as_percent_of_their_mean_size": 6.7}, "LDA against r²SCAN+rVV10": {"on_each_member's_sign": {"agree": 4, "disagree": 0}, "on_each_pair's_order": {"agree": 5, "disagree": 0, "too_close_to_tell": 1}, "mean_difference": -3.52, "mean_absolute_difference_as_percent_of_the_mean_size": 4.6, "mean_absolute_difference_in_changes_between_members_as_percent_of_their_mean_size": 33.6}, "HSE06 against r²SCAN+rVV10": {"on_each_member's_sign": {"agree": 4, "disagree": 0}, "on_each_pair's_order": {"agree": 6, "disagree": 0}, "mean_difference": -7.67, "mean_absolute_difference_as_percent_of_the_mean_size": 10.0, "mean_absolute_difference_in_changes_between_members_as_percent_of_their_mean_size": 22.8}}}, {"quantity": "the barrier to uniform reversal across the cation planes, in meV per formula unit", "methods_and_checks": ["DFT, from structures that the learned potential PET-MAD proposed. Each semilocal functional has its own relaxations, and any other method is a single point on those of r²SCAN+rVV10. A barrier is its top over the starting state, so it leaves out the larger climb from any lower structure on the way. Barriers have no measured values. The nearest checks against measurements follow, for r²SCAN+rVV10. The steepest slope of a uniform reversal's energy against its polarisation, on the route where it's least, against the coercive fields along c of (111) HfO2 films with Ce, Y or Zr: 7.7 times as large on 5 values (mark 50%). This missed our marks. Films switch by nuclei and moving walls."], "members": [{"member": "n = 0 (Hf32O64)", "r²SCAN+rVV10": 167.7, "r²SCAN": 182.0, "PBEsol": 170.5, "LDA": 166.2, "HSE06": 200.1, "RPA@r²SCAN": 180.2}, {"member": "n = 1 (Hf30InNbO64)", "r²SCAN+rVV10": 163.6, "r²SCAN": 177.2, "PBEsol": 163.6, "LDA": 159.4, "HSE06": 194.4}, {"member": "n = 2 (Hf28In2Nb2O64)", "r²SCAN+rVV10": 157.1, "r²SCAN": 170.2, "PBEsol": 158.9, "LDA": 156.0, "HSE06": 186.0}, {"member": "n = 4 (Hf24In4Nb4O64)", "r²SCAN+rVV10": 146.9, "r²SCAN": 158.7, "PBEsol": 146.9, "LDA": 145.2, "HSE06": 172.7}], "agreement": {"margin": 2.0, "all methods": {"on_each_member's_sign": {"agree": 4, "disagree": 0}, "on_each_pair's_order": {"agree": 6, "disagree": 0}}, "r²SCAN against r²SCAN+rVV10": {"on_each_member's_sign": {"agree": 4, "disagree": 0}, "on_each_pair's_order": {"agree": 6, "disagree": 0}, "mean_difference": 13.2, "mean_absolute_difference_as_percent_of_the_mean_size": 8.3, "mean_absolute_difference_in_changes_between_members_as_percent_of_their_mean_size": 11.6}, "PBEsol against r²SCAN+rVV10": {"on_each_member's_sign": {"agree": 4, "disagree": 0}, "on_each_pair's_order": {"agree": 6, "disagree": 0}, "mean_difference": 1.15, "mean_absolute_difference_as_percent_of_the_mean_size": 0.7, "mean_absolute_difference_in_changes_between_members_as_percent_of_their_mean_size": 14.8}, "LDA against r²SCAN+rVV10": {"on_each_member's_sign": {"agree": 4, "disagree": 0}, "on_each_pair's_order": {"agree": 6, "disagree": 0}, "mean_difference": -2.12, "mean_absolute_difference_as_percent_of_the_mean_size": 1.3, "mean_absolute_difference_in_changes_between_members_as_percent_of_their_mean_size": 13.8}, "HSE06 against r²SCAN+rVV10": {"on_each_member's_sign": {"agree": 4, "disagree": 0}, "on_each_pair's_order": {"agree": 6, "disagree": 0}, "mean_difference": 29.5, "mean_absolute_difference_as_percent_of_the_mean_size": 18.6, "mean_absolute_difference_in_changes_between_members_as_percent_of_their_mean_size": 31.5}}}, {"quantity": "the barrier on the lowest free path found, in meV per formula unit", "methods_and_checks": ["DFT, from structures that the learned potential PET-MAD proposed. Each semilocal functional has its own relaxations, and any other method is a single point on those of r²SCAN+rVV10. A barrier is its top over the starting state, so it leaves out the larger climb from any lower structure on the way. On a free path the rows of atoms needn't reverse in step, so its barrier depends on the cell's size. The main method is r²SCAN+rVV10. The other methods have only the saddle that is highest in the main one. Barriers have no measured values. The nearest checks against measurements follow, for r²SCAN+rVV10. The steepest slope of a uniform reversal's energy against its polarisation, on the route where it's least, against the coercive fields along c of (111) HfO2 films with Ce, Y or Zr: 7.7 times as large on 5 values (mark 50%). This missed our marks. Films switch by nuclei and moving walls."], "members": [{"member": "n = 0 (Hf32O64)", "r²SCAN+rVV10": 60.9, "r²SCAN": 65.4, "PBEsol": 60.0, "LDA": 59.7}, {"member": "n = 1 (Hf30InNbO64)", "r²SCAN+rVV10": 59.8, "PBEsol": 59.0, "LDA": 59.1}, {"member": "n = 2 (Hf28In2Nb2O64)", "r²SCAN+rVV10": 51.8, "r²SCAN": 56.1, "PBEsol": 50.0, "LDA": 49.5}, {"member": "n = 4 (Hf24In4Nb4O64)", "note": "Its own record lists a doubt. In LDA no saddle was found near the free path's top, so it has no value there. On the free path HSE06 has only a point at the r²SCAN+rVV10 top, and is much lower there. Its own top may lie elsewhere on that path and be higher. The free path's top lies at 0.80 eV a cell in PET-MAD and 1.63 in r²SCAN+rVV10, where an atom has moved 0.16 Å from the path. So the search is a poor guide here, and it wasn't tested that this saddle still joins the two states.", "r²SCAN+rVV10": 50.8, "r²SCAN": 27.8, "PBEsol": 47.6, "HSE06": 8.4}]}, {"quantity": "the polarisation that reverses by the tetragonal structure, in μC/cm²", "methods_and_checks": ["DFT, from structures that the learned potential PET-MAD proposed. Each semilocal functional has its own relaxations, and any other method is a single point on those of r²SCAN+rVV10. The nearest checks against measurements follow, for r²SCAN+rVV10. The polarisation by the tetragonal route, against spontaneous ones inferred from Y-doped HfO2 films: 12% off on 3 values (mark 20%). This met our marks. That polarisation, against √3 times the remanent one of (111) HfO2 films with Ce, Y or Zr: 2.1 times as large on 5 values (mark 20%); the changes are 46% off; 2 of 2 go the right way. This missed our marks. A remanent value counts only the part of a film that is polar and switches."], "members": [{"member": "n = 0 (Hf32O64)", "r²SCAN+rVV10": 53.9, "r²SCAN": 52.2, "PBEsol": 54.4, "LDA": 56.9}, {"member": "n = 1 (Hf30InNbO64)", "r²SCAN+rVV10": 53.8, "r²SCAN": 51.9, "PBEsol": 54.3, "LDA": 56.9}, {"member": "n = 2 (Hf28In2Nb2O64)", "r²SCAN+rVV10": 54.1, "r²SCAN": 51.9, "PBEsol": 54.3, "LDA": 57.0}, {"member": "n = 4 (Hf24In4Nb4O64)", "r²SCAN+rVV10": 53.9, "r²SCAN": 50.9, "PBEsol": 53.7, "LDA": 56.7}], "agreement": {"margin": 0.3, "all methods": {"on_each_member's_sign": {"agree": 4, "disagree": 0}, "on_each_pair's_order": {"agree": 0, "disagree": 0, "too_close_to_tell": 6}}, "r²SCAN against r²SCAN+rVV10": {"on_each_member's_sign": {"agree": 4, "disagree": 0}, "on_each_pair's_order": {"agree": 0, "disagree": 0, "too_close_to_tell": 6}, "mean_difference": -2.2, "mean_absolute_difference_as_percent_of_the_mean_size": 4.1, "mean_absolute_difference_in_changes_between_members_as_percent_of_their_mean_size": null}, "PBEsol against r²SCAN+rVV10": {"on_each_member's_sign": {"agree": 4, "disagree": 0}, "on_each_pair's_order": {"agree": 0, "disagree": 0, "too_close_to_tell": 6}, "mean_difference": 0.25, "mean_absolute_difference_as_percent_of_the_mean_size": 0.6, "mean_absolute_difference_in_changes_between_members_as_percent_of_their_mean_size": null}, "LDA against r²SCAN+rVV10": {"on_each_member's_sign": {"agree": 4, "disagree": 0}, "on_each_pair's_order": {"agree": 0, "disagree": 0, "too_close_to_tell": 6}, "mean_difference": 2.95, "mean_absolute_difference_as_percent_of_the_mean_size": 5.5, "mean_absolute_difference_in_changes_between_members_as_percent_of_their_mean_size": null}}}, {"quantity": "the polarisation that reverses across the cation planes, in μC/cm²", "methods_and_checks": ["DFT, from structures that the learned potential PET-MAD proposed. Each semilocal functional has its own relaxations, and any other method is a single point on those of r²SCAN+rVV10. The nearest checks against measurements follow, for r²SCAN+rVV10. The polarisation by the tetragonal route, against spontaneous ones inferred from Y-doped HfO2 films: 12% off on 3 values (mark 20%). This met our marks. That polarisation, against √3 times the remanent one of (111) HfO2 films with Ce, Y or Zr: 2.1 times as large on 5 values (mark 20%); the changes are 46% off; 2 of 2 go the right way. This missed our marks. A remanent value counts only the part of a film that is polar and switches."], "members": [{"member": "n = 0 (Hf32O64)", "r²SCAN+rVV10": 68.2, "r²SCAN": 69.3, "PBEsol": 67.7, "LDA": 67.4}, {"member": "n = 1 (Hf30InNbO64)", "r²SCAN+rVV10": 68.2, "r²SCAN": 69.5, "PBEsol": 67.9, "LDA": 67.4}, {"member": "n = 2 (Hf28In2Nb2O64)", "r²SCAN+rVV10": 67.9, "r²SCAN": 69.5, "PBEsol": 67.8, "LDA": 67.4}, {"member": "n = 4 (Hf24In4Nb4O64)", "r²SCAN+rVV10": 68.1, "r²SCAN": 70.2, "PBEsol": 68.2, "LDA": 67.5}], "agreement": {"margin": 0.3, "all methods": {"on_each_member's_sign": {"agree": 4, "disagree": 0}, "on_each_pair's_order": {"agree": 0, "disagree": 0, "too_close_to_tell": 6}}, "r²SCAN against r²SCAN+rVV10": {"on_each_member's_sign": {"agree": 4, "disagree": 0}, "on_each_pair's_order": {"agree": 0, "disagree": 0, "too_close_to_tell": 6}, "mean_difference": 1.52, "mean_absolute_difference_as_percent_of_the_mean_size": 2.2, "mean_absolute_difference_in_changes_between_members_as_percent_of_their_mean_size": null}, "PBEsol against r²SCAN+rVV10": {"on_each_member's_sign": {"agree": 4, "disagree": 0}, "on_each_pair's_order": {"agree": 0, "disagree": 0, "too_close_to_tell": 6}, "mean_difference": -0.2, "mean_absolute_difference_as_percent_of_the_mean_size": 0.4, "mean_absolute_difference_in_changes_between_members_as_percent_of_their_mean_size": null}, "LDA against r²SCAN+rVV10": {"on_each_member's_sign": {"agree": 4, "disagree": 0}, "on_each_pair's_order": {"agree": 0, "disagree": 0, "too_close_to_tell": 6}, "mean_difference": -0.675, "mean_absolute_difference_as_percent_of_the_mean_size": 1.0, "mean_absolute_difference_in_changes_between_members_as_percent_of_their_mean_size": null}}}]}